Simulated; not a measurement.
{"series": "Guests making the same hops into vacancies of amorphous Ni₅₀Ta₅₀, in which only the guest changes", "guest": "Rh", "host": "amorphous Ni₅₀Ta₅₀", "what": "One Rh atom on a site of Ni or Ta, hopping into a vacancy of that site's element beside it. A real glass needn't diffuse by vacancies, which can close up, above all when it's warm.", "method": "Plane-wave PAW DFT in our DFT code, in neutral cells at the host's own lattice, with a Gaussian smearing of 0.1 eV and no vibrational terms. r²SCAN relaxed the atoms to about 0.025 eV/Å, and ran climbing-image elastic bands to 0.06, at the one k-point (¼, ¼, ¼) and without the program's default test that a top has only one unstable direction. Its energies are single points with a search for lower electronic states, on a shifted 2×2×2 mesh, with a smooth cutoff centred on 510 eV, and are extrapolated to no smearing. PBEsol and RPBE have the same structures, scaled to the host's volume in that functional, with no relaxation or search of their own, so a very low barrier can come out negative. They start from r²SCAN's state, or for a foreign guest from V to Ni afresh, with a moment on it.", "search": "The learned potential PET-MAD-S 1.6 tried 96 random vacancies, each with up to three of its nearest like atoms. 76 stayed open at both ends of a hop with a barrier, and each took its easiest such hop. r²SCAN ran 12 of them for the host's own atom, and these are among those that it confirmed. So they aren't a fair sample of all its sites, and probably favour that atom over a guest. A guest starts from that atom's band. The potential also relaxed three bowed paths for it, and r²SCAN ran the lowest that went another way, if that was about as low. Other neighbours' hops, and the vacancy's way back round the guest, weren't tried.", "definitions": "The substitution energy is that of exchanging a host atom for the guest, with both elements as reservoirs. It and the binding count from any lower state to which the host relaxed once its atom was put back (host_settled_by_eV). A vacancy's formation energy is against its own element too. The binding is positive where the guest makes the vacancy cheaper to form. The barrier is the path's top over its start. The activation over the host's own atom is the guest's barrier, less that atom's on the same hop and less the binding. An element's reference is its crystal, relaxed in each functional: face-centred cubic Rh; face-centred cubic Ni (μB an atom: 0.7 in r²SCAN, 0.6 in PBEsol, 0.7 in RPBE); body-centred cubic Ta. A rate is (kT/h) exp(−barrier/kT), with that prefactor assumed, for a guest that is already at the start. It ignores the hop back, and so is no rate of diffusion. Neighbours lie within 0.45 Å of the sum of the two covalent radii. Charges and volumes are Bader's, and are null where the program warned of unstable basins at or beside the guest, and for Be, whose charges proved erratic. Moments are Hirshfeld's, and in a host that is otherwise no magnet a small one on the cell alone may be an artefact. atoms_near lists those within 3.6 Å of the guest, by their x, y and z from it in Å. band is at the one k-point, and gives each image's distance of the guest from its start in Å, and its energy in eV. Of the other bands, an unfinished one was usually stopped as too high, so its top is no saddle, and one to no well ends under 0.05 eV below its top. band's_warnings are the program's own codes. estimated_change_at_a_relaxed_volume_eV comes from the pressures and the bulk modulus, and isn't included in any value.", "lab_check": "This missed its check. In 14 cases in glasses of metals alone, changes between guests in the main method's mean activation over the host's own atom were set against those in measured activation energies of diffusion (Hahn et al., 1987; Dörner and Mehrer, 1991; Sharma et al., 1994; Faupel et al., 2003). They were off by a mean of 0.28 eV, or 99% of their measured size, and 3 of the 6 over 0.3 eV had the right sign. No barrier, binding, substitution energy or vacancy's energy was checked by itself.", "known_errors": "Sites differ, and one guest's barriers in one host scatter by a median 60% of their mean. A missed path leaves a barrier too high. Twice as many bowed paths from another seed moved 48 barriers by a mean of 0.000 eV (0.0% of their mean size). Going from the one k-point to the mesh moved 1309 barriers of voids and vacancies by a mean of 0.05 eV (5% of their mean size), and a 3×3×3 mesh then moved 16 voids' barriers by a mean of 0.02 eV (1% of their mean size). VASP's r²SCAN, on the same structures, differed from 23 barriers by a mean of 0.005 eV (0.5% of their mean size). The test of a top's order left 13 voids' barriers unchanged, 12 of them in metallic glasses. Three more, in trial cells of nitrides, gave no comparison, as the repeat found a lower start. No larger cell was tried.", "the_host": {"cells": "3 periodic cells with no surface, chosen from four or five for a low energy and no strong Bragg peak, though so small a cell can be partly ordered or demixed. Learned potentials quenched them from the melt (NEP89, under 1 GPa, at about 2 and 8 K/ps). The learned PET-MAD-S 1.6 annealed each briefly and kept whichever of 450 or more local disturbances, swaps of unlike atoms among them, lowered it, and r²SCAN relaxed it to about zero stress. Such a glass can still settle further, and a deposited film can be more porous, less pure or crystalline.", "atoms_in_a_cell": {"Ni": 50, "Ta": 50}, "in_r²SCAN_without_spin": {"density_g_cm3": 13.91, "one_cell's_rough_bulk_modulus_GPa": 230, "states_at_the_Fermi_level_per_eV_and_atom": 0.83, "mean_Bader_charges_e": {"Ni": -0.81, "Ta": 0.81}}}, "over_the_hops": {"on_Ni_sites": {"substitution_energy_eV": {"count": 2, "mean": {"r²SCAN": -0.33, "PBEsol": -0.22, "RPBE": -0.28}, "r²SCAN's_range": [-0.37, -0.28], "r²SCAN's_standard_error": 0.04, "methods'_agreement_beyond_0.05_eV": {"on_each_member's_sign": {"agree": 2, "disagree": 0}, "on_each_pair's_order": {"agree": 1, "disagree": 0}}}, "binding_to_the_vacancy_eV": {"count": 2, "mean": {"r²SCAN": 0.23, "PBEsol": 0.21, "RPBE": 0.22}, "r²SCAN's_range": [0.17, 0.29], "r²SCAN's_standard_error": 0.06, "methods'_agreement_beyond_0.05_eV": {"on_each_member's_sign": {"agree": 2, "disagree": 0}, "on_each_pair's_order": {"agree": 1, "disagree": 0}}}, "barrier_eV": {"count": 2, "mean": {"r²SCAN": 1.51, "PBEsol": 1.49, "RPBE": 1.37}, "r²SCAN's_range": [0.88, 2.14], "r²SCAN's_standard_error": 0.63, "methods'_agreement_beyond_0.05_eV": {"on_each_member's_sign": {"agree": 2, "disagree": 0}, "on_each_pair's_order": {"agree": 1, "disagree": 0}}}, "activation_over_the_host's_own_atom_eV": {"count": 2, "mean": {"r²SCAN": -0.25, "PBEsol": -0.21, "RPBE": -0.2}, "r²SCAN's_range": [-0.34, -0.16], "r²SCAN's_standard_error": 0.09, "methods'_agreement_beyond_0.05_eV": {"on_each_member's_sign": {"agree": 2, "disagree": 0}, "on_each_pair's_order": {"agree": 1, "disagree": 0}}}}, "on_Ta_sites": {"substitution_energy_eV": {"count": 2, "mean": {"r²SCAN": -0.91, "PBEsol": -0.87, "RPBE": -0.85}, "r²SCAN's_range": [-1.14, -0.67], "r²SCAN's_standard_error": 0.23, "methods'_agreement_beyond_0.05_eV": {"on_each_member's_sign": {"agree": 2, "disagree": 0}, "on_each_pair's_order": {"agree": 1, "disagree": 0}}}, "binding_to_the_vacancy_eV": {"count": 2, "mean": {"r²SCAN": -0.44, "PBEsol": -0.44, "RPBE": -0.35}, "r²SCAN's_range": [-0.44, -0.43], "r²SCAN's_standard_error": 0.0, "methods'_agreement_beyond_0.05_eV": {"on_each_member's_sign": {"agree": 2, "disagree": 0}, "on_each_pair's_order": {"agree": 0, "disagree": 0, "too_close_to_tell": 1}}}, "barrier_eV": {"count": 2, "mean": {"r²SCAN": 0.61, "PBEsol": 0.58, "RPBE": 0.57}, "r²SCAN's_range": [0.45, 0.77], "r²SCAN's_standard_error": 0.16, "methods'_agreement_beyond_0.05_eV": {"on_each_member's_sign": {"agree": 2, "disagree": 0}, "on_each_pair's_order": {"agree": 1, "disagree": 0}}}, "activation_over_the_host's_own_atom_eV": {"count": 2, "mean": {"r²SCAN": 0.85, "PBEsol": 0.88, "RPBE": 0.71}, "r²SCAN's_range": [0.64, 1.05], "r²SCAN's_standard_error": 0.21, "methods'_agreement_beyond_0.05_eV": {"on_each_member's_sign": {"agree": 2, "disagree": 0}, "on_each_pair's_order": {"agree": 1, "disagree": 0}}}}}, "hops": [{"hop": 1, "cell": 1, "between_sites_of": "Ni", "barrier_eV": {"r²SCAN": 0.88, "PBEsol": 0.81, "RPBE": 0.82}, "end_over_start_eV": {"r²SCAN": 0.46, "PBEsol": 0.44, "RPBE": 0.43}, "substitution_energy_eV": {"r²SCAN": -0.37, "PBEsol": -0.25, "RPBE": -0.34}, "binding_to_the_vacancy_eV": {"r²SCAN": 0.29, "PBEsol": 0.27, "RPBE": 0.25}, "activation_over_the_host's_own_atom_eV": {"r²SCAN": -0.34, "PBEsol": -0.32, "RPBE": -0.26}, "barrier_of_the_host's_own_atom_eV": {"r²SCAN": 0.93, "PBEsol": 0.86, "RPBE": 0.83}, "vacancy's_formation_energy_with_no_guest_eV": {"r²SCAN": 1.58, "PBEsol": 1.68, "RPBE": 1.55}, "log10_of_the_hop's_rate_per_s": {"100 °C": {"r²SCAN": 1.0, "PBEsol": 1.9, "RPBE": 1.8, "spread": 0.9}, "400 °C": {"r²SCAN": 6.6, "PBEsol": 7.1, "RPBE": 7.0, "spread": 0.5}}, "in_r²SCAN": {"with_no_vacancy": {"distance_from_the_site_Å": 0.1, "neighbours": {"Ni": {"count": 2, "shortest_Å": 2.47, "mean_Å": 2.5}, "Ta": {"count": 9, "shortest_Å": 2.56, "mean_Å": 2.82}}, "charge_e": -1.4, "volume_Å³": 17.9, "moment_μB": 0.0}, "at_the_start": {"neighbours": {"Ni": {"count": 1, "shortest_Å": 2.59, "mean_Å": 2.59}, "Ta": {"count": 9, "shortest_Å": 2.51, "mean_Å": 2.83}}, "charge_e": -1.44, "volume_Å³": 19.9, "moment_μB": 0.0, "atoms_near": "Ta -0.10 -2.46 0.52; Ta -0.03 0.83 -2.38; Ni -0.50 1.43 2.10; Ta -2.26 -0.36 1.33; Ta 1.85 0.21 1.99; Ta 2.47 0.83 -0.94; Ta -2.01 2.00 -0.17; Ta 0.96 2.70 0.18; Ta 1.39 -1.77 -2.07; Ni 3.00 -1.56 0.20; Ta -0.24 -1.36 3.27"}, "at_the_top": {"neighbours": {"Ta": {"count": 10, "shortest_Å": 2.44, "mean_Å": 2.95}}, "charge_e": -1.3, "volume_Å³": 20.4, "moment_μB": 0.0, "atoms_near": "Ta 0.64 1.36 -1.93; Ta 0.62 -1.93 1.41; Ta -1.65 0.11 2.09; Ta -1.38 2.43 0.48; Ta 2.07 -1.30 -1.48; Ta -2.64 0.11 -1.44; Ta -2.12 -2.30 0.02; Ni 0.44 -2.98 -0.86; Ta 2.97 1.18 -0.24; Ni 0.14 1.85 2.76; Ta -0.96 -1.82 -2.64; Ta 1.55 3.09 0.84"}, "moving_most_across_the_top": "the guest", "at_the_end": {"neighbours": {"Ni": {"count": 1, "shortest_Å": 2.7, "mean_Å": 2.7}, "Ta": {"count": 8, "shortest_Å": 2.48, "mean_Å": 2.73}}, "charge_e": -1.46, "volume_Å³": 20.0, "moment_μB": 0.0}, "jump_Å": 1.79, "neighbours_left_behind": 5, "other_atoms_that_moved_over_1_Å": [], "band": [[0.0, 0.0], [0.1, 0.05], [0.4, 0.29], [0.7, 0.62], [1.1, 0.88], [1.5, 0.62], [1.8, 0.51]], "moved_with_spin": false, "rise_in_the_cell's_pressure_from_start_to_top_GPa": -0.2, "estimated_change_at_a_relaxed_volume_eV": {"barrier": 0.0}}}, {"hop": 2, "cell": 1, "between_sites_of": "Ni", "barrier_eV": {"r²SCAN": 2.14, "PBEsol": 2.18, "RPBE": 1.92}, "end_over_start_eV": {"r²SCAN": 1.37, "PBEsol": 1.51, "RPBE": 1.24}, "substitution_energy_eV": {"r²SCAN": -0.28, "PBEsol": -0.18, "RPBE": -0.22}, "binding_to_the_vacancy_eV": {"r²SCAN": 0.17, "PBEsol": 0.15, "RPBE": 0.19}, "activation_over_the_host's_own_atom_eV": {"r²SCAN": -0.16, "PBEsol": -0.1, "RPBE": -0.14}, "barrier_of_the_host's_own_atom_eV": {"r²SCAN": 2.12, "PBEsol": 2.13, "RPBE": 1.87}, "vacancy's_formation_energy_with_no_guest_eV": {"r²SCAN": 0.81, "PBEsol": 0.81, "RPBE": 0.8}, "log10_of_the_hop's_rate_per_s": {"100 °C": {"r²SCAN": -16.0, "PBEsol": -16.5, "RPBE": -13.1, "spread": 3.4}, "400 °C": {"r²SCAN": -2.8, "PBEsol": -3.1, "RPBE": -1.2, "spread": 1.9}}, "in_r²SCAN": {"with_no_vacancy": {"distance_from_the_site_Å": 0.2, "neighbours": {"Ni": {"count": 6, "shortest_Å": 2.45, "mean_Å": 2.6}, "Ta": {"count": 7, "shortest_Å": 2.6, "mean_Å": 2.9}}, "charge_e": -1.0, "volume_Å³": 16.7, "moment_μB": 0.0}, "at_the_start": {"neighbours": {"Ni": {"count": 5, "shortest_Å": 2.46, "mean_Å": 2.59}, "Ta": {"count": 7, "shortest_Å": 2.53, "mean_Å": 2.86}}, "charge_e": -1.15, "volume_Å³": 17.8, "moment_μB": 0.0, "atoms_near": "Ni -2.40 -0.39 0.37; Ta -0.95 1.34 1.92; Ta 1.40 -1.83 1.07; Ni 1.00 -1.71 -1.60; Ni 2.47 0.24 -0.73; Ni -1.77 1.64 -0.95; Ta 0.82 0.83 -2.44; Ni -1.63 -0.28 -2.24; Ta 1.93 1.28 1.68; Ta 0.63 2.99 -0.26; Ta -1.27 -2.62 -1.06; Ta -1.35 -2.18 1.91"}, "at_the_top": {"neighbours": {"Ni": {"count": 3, "shortest_Å": 2.63, "mean_Å": 2.82}, "Ta": {"count": 8, "shortest_Å": 2.38, "mean_Å": 2.91}}, "charge_e": -1.12, "volume_Å³": 18.7, "moment_μB": 0.0, "atoms_near": "Ta -1.47 1.87 0.14; Ta 1.41 -1.92 -0.30; Ta 1.96 1.70 0.33; Ni -2.30 -0.33 -1.23; Ta -1.51 -2.18 0.51; Ni 1.91 0.62 -1.86; Ta -0.63 -0.42 2.85; Ni 0.58 -1.19 -2.78; Ta 2.21 -0.44 2.24; Ni 0.52 -2.61 2.02; Ni 3.37 -0.49 0.00; Ta 0.28 2.19 2.74; Ta -3.17 -0.36 1.56; Ni -2.00 1.77 -2.37"}, "moving_most_across_the_top": "the guest", "at_the_end": {"neighbours": {"Ni": {"count": 2, "shortest_Å": 2.77, "mean_Å": 2.81}, "Ta": {"count": 8, "shortest_Å": 2.44, "mean_Å": 2.69}}, "charge_e": -1.54, "volume_Å³": 18.9, "moment_μB": 0.0}, "jump_Å": 2.38, "neighbours_left_behind": 7, "other_atoms_that_moved_over_1_Å": [], "band": [[0.0, 0.0], [0.1, 0.03], [0.4, 0.61], [0.9, 1.53], [1.5, 2.1], [2.0, 1.86], [2.3, 1.66], [2.4, 1.5], [2.4, 1.39]], "moved_with_spin": false, "rise_in_the_cell's_pressure_from_start_to_top_GPa": 0.81, "estimated_change_at_a_relaxed_volume_eV": {"barrier": 0.02}}}, {"hop": 3, "cell": 2, "between_sites_of": "Ta", "barrier_eV": {"r²SCAN": 0.45, "PBEsol": 0.4, "RPBE": 0.41}, "end_over_start_eV": {"r²SCAN": -0.07, "PBEsol": -0.07, "RPBE": -0.03}, "substitution_energy_eV": {"r²SCAN": -1.14, "PBEsol": -1.08, "RPBE": -1.04}, "binding_to_the_vacancy_eV": {"r²SCAN": -0.43, "PBEsol": -0.42, "RPBE": -0.36}, "activation_over_the_host's_own_atom_eV": {"r²SCAN": 0.64, "PBEsol": 0.65, "RPBE": 0.51}, "barrier_of_the_host's_own_atom_eV": {"r²SCAN": 0.25, "PBEsol": 0.17, "RPBE": 0.26}, "vacancy's_formation_energy_with_no_guest_eV": {"r²SCAN": 1.51, "PBEsol": 1.63, "RPBE": 1.46}, "log10_of_the_hop's_rate_per_s": {"100 °C": {"r²SCAN": 6.8, "PBEsol": 7.4, "RPBE": 7.4, "spread": 0.6}, "400 °C": {"r²SCAN": 9.7, "PBEsol": 10.1, "RPBE": 10.1, "spread": 0.4}}, "in_r²SCAN": {"with_no_vacancy": {"distance_from_the_site_Å": 0.3, "neighbours": {"Ni": {"count": 4, "shortest_Å": 2.53, "mean_Å": 2.72}, "Ta": {"count": 9, "shortest_Å": 2.52, "mean_Å": 2.95}}, "charge_e": -1.12, "volume_Å³": 18.1, "moment_μB": 0.0}, "at_the_start": {"neighbours": {"Ni": {"count": 4, "shortest_Å": 2.54, "mean_Å": 2.73}, "Ta": {"count": 8, "shortest_Å": 2.65, "mean_Å": 2.98}}, "charge_e": -0.99, "volume_Å³": 19.5, "moment_μB": 0.0, "atoms_near": "Ni -1.33 -2.15 -0.18; Ta -0.31 2.61 -0.34; Ni -2.01 1.11 -1.39; Ta -1.50 -0.72 2.12; Ni 2.00 1.80 -0.51; Ta 2.65 -0.60 -0.41; Ta 1.17 0.32 2.52; Ta 1.06 -2.34 1.33; Ni -2.42 1.45 0.95; Ta 0.79 -2.12 -2.01; Ta -1.92 -1.34 -2.60; Ni 1.50 2.72 1.72; Ta -3.47 -0.69 -0.35"}, "at_the_top": {"neighbours": {"Ni": {"count": 4, "shortest_Å": 2.62, "mean_Å": 2.76}, "Ta": {"count": 5, "shortest_Å": 2.54, "mean_Å": 2.83}}, "charge_e": -0.77, "volume_Å³": 19.5, "moment_μB": 0.0, "atoms_near": "Ta 0.66 -2.24 -1.02; Ni -2.34 1.18 -0.09; Ta 2.48 -0.63 0.70; Ni 1.86 1.78 0.69; Ta -0.49 2.48 0.95; Ni -1.53 -2.05 0.95; Ta -2.14 -1.36 -1.44; Ni 1.73 -0.19 -2.47; Ni -1.90 0.74 -2.60; Ta 0.76 -2.25 2.35; Ni -1.22 2.78 -1.48; Ni -0.26 -0.92 -3.37; Ni 3.19 1.03 -1.28"}, "moving_most_across_the_top": "the guest", "at_the_end": {"neighbours": {"Ni": {"count": 7, "shortest_Å": 2.56, "mean_Å": 2.75}, "Ta": {"count": 6, "shortest_Å": 2.72, "mean_Å": 2.87}}, "charge_e": -0.78, "volume_Å³": 18.4, "moment_μB": 0.0}, "jump_Å": 2.11, "neighbours_left_behind": 6, "other_atoms_that_moved_over_1_Å": [], "band": [[0.0, 0.0], [0.3, 0.08], [0.7, 0.21], [1.2, 0.37], [1.5, 0.21], [1.9, -0.06], [2.1, -0.16]], "moved_with_spin": false, "rise_in_the_cell's_pressure_from_start_to_top_GPa": -0.24, "estimated_change_at_a_relaxed_volume_eV": {"barrier": -0.02}}}, {"hop": 4, "cell": 3, "between_sites_of": "Ta", "barrier_eV": {"r²SCAN": 0.77, "PBEsol": 0.76, "RPBE": 0.74}, "end_over_start_eV": {"r²SCAN": -0.38, "PBEsol": -0.44, "RPBE": -0.31}, "substitution_energy_eV": {"r²SCAN": -0.67, "PBEsol": -0.66, "RPBE": -0.65}, "binding_to_the_vacancy_eV": {"r²SCAN": -0.44, "PBEsol": -0.45, "RPBE": -0.33}, "activation_over_the_host's_own_atom_eV": {"r²SCAN": 1.05, "PBEsol": 1.11, "RPBE": 0.9}, "barrier_of_the_host's_own_atom_eV": {"r²SCAN": 0.15, "PBEsol": 0.1, "RPBE": 0.17}, "vacancy's_formation_energy_with_no_guest_eV": {"r²SCAN": 2.99, "PBEsol": 3.06, "RPBE": 2.75}, "log10_of_the_hop's_rate_per_s": {"100 °C": {"r²SCAN": 2.6, "PBEsol": 2.6, "RPBE": 2.9, "spread": 0.3}, "400 °C": {"r²SCAN": 7.4, "PBEsol": 7.4, "RPBE": 7.6, "spread": 0.2}}, "in_r²SCAN": {"with_no_vacancy": {"distance_from_the_site_Å": 0.2, "neighbours": {"Ni": {"count": 5, "shortest_Å": 2.48, "mean_Å": 2.63}, "Ta": {"count": 8, "shortest_Å": 2.65, "mean_Å": 2.95}}, "charge_e": -0.99, "volume_Å³": 17.5, "moment_μB": 0.0}, "at_the_start": {"neighbours": {"Ni": {"count": 5, "shortest_Å": 2.48, "mean_Å": 2.62}, "Ta": {"count": 7, "shortest_Å": 2.58, "mean_Å": 2.96}}, "charge_e": -0.83, "volume_Å³": 18.6, "moment_μB": 0.0, "atoms_near": "Ni 1.37 1.49 1.43; Ni -1.39 -0.74 -2.00; Ta -2.53 -0.37 0.37; Ni 0.12 -2.44 -0.85; Ta 1.79 -1.74 0.98; Ni 0.72 2.52 -0.73; Ni 0.31 0.91 -2.59; Ta -1.10 1.95 1.63; Ta -1.71 1.95 -1.39; Ta -0.83 -2.59 1.58; Ta 0.61 -0.12 3.10; Ta 0.74 -1.42 -3.06; Ni -2.09 -0.63 2.68"}, "at_the_top": {"neighbours": {"Ni": {"count": 6, "shortest_Å": 2.45, "mean_Å": 2.73}, "Ta": {"count": 5, "shortest_Å": 2.48, "mean_Å": 3.12}}, "charge_e": -0.45, "volume_Å³": 19.6, "moment_μB": 0.0, "atoms_near": "Ni 0.11 1.80 1.67; Ta 0.89 -1.85 1.40; Ni -0.94 -2.38 -0.50; Ni -0.86 1.10 -2.31; Ni -0.47 2.75 -0.47; Ni -2.39 -0.56 -1.51; Ni 1.46 -2.23 -1.16; Ta -0.32 -1.22 -2.70; Ni 2.08 2.42 0.39; Ta 2.42 0.52 2.11; Ta -0.45 0.05 3.29; Ni 3.13 -1.19 0.44; Ta -1.90 -2.36 1.88"}, "moving_most_across_the_top": "the guest", "at_the_end": {"neighbours": {"Ni": {"count": 8, "shortest_Å": 2.65, "mean_Å": 2.75}, "Ta": {"count": 6, "shortest_Å": 2.72, "mean_Å": 3.03}}, "charge_e": -0.6, "volume_Å³": 18.4, "moment_μB": 0.0}, "jump_Å": 2.62, "neighbours_left_behind": 7, "other_atoms_that_moved_over_1_Å": [], "band": [[0.0, 0.0], [0.1, 0.1], [0.6, 0.5], [1.2, 0.84], [1.8, 0.37], [2.4, -0.22], [2.6, -0.34]], "moved_with_spin": false, "rise_in_the_cell's_pressure_from_start_to_top_GPa": -0.11, "estimated_change_at_a_relaxed_volume_eV": {"barrier": -0.01}}}], "run_times": ["r²SCAN relaxations and elastic bands in our DFT code, for a hop into a vacancy, 3 runs (99 atoms): 31 to 48 s each on one H100.", "searches for lower electronic states, and single points in r²SCAN, PBEsol and RPBE, in our DFT code, 10 runs (99 to 100 atoms): 58 to 190 s each on one H200.", "a search for paths on the learned potential PET-MAD-S 1.6, 4 runs (99 atoms): 402 to 646 s each on 4 vCPUs (Intel Xeon).", "r²SCAN relaxations and elastic bands in our DFT code, for a hop into a vacancy, 4 runs (99 atoms): 605 to 830 s each on 16 vCPUs (AMD EPYC).", "r²SCAN relaxations in our DFT code, of a guest on the host's site, 4 runs (100 atoms): 230 to 348 s each on 8 vCPUs (AMD EPYC).", "searches for lower electronic states, and single points in r²SCAN, PBEsol and RPBE, in our DFT code, 4 runs (100 atoms): 2,206 to 2,755 s each on 16 vCPUs (AMD EPYC).", "r²SCAN relaxations and elastic bands in our DFT code, for a hop into a vacancy (99 atoms): 27 s on one H200.", "r²SCAN relaxation of an element's crystal in our DFT code, 3 runs (1 atoms): 7 to 11 s each on 8 vCPUs (AMD EPYC).", "PBEsol relaxation of an element's crystal in our DFT code, 3 runs (1 atoms): 7 to 8 s each on 8 vCPUs (AMD EPYC).", "RPBE relaxation of an element's crystal in our DFT code, 3 runs (1 atoms): 8 to 9 s each on 8 vCPUs (AMD EPYC).", "searches for lower electronic states, and single points in r²SCAN, PBEsol and RPBE, in our DFT code (100 atoms): 60 s on one H100."]}